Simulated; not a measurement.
{"formula": "ZrCu2Zn9", "space_group": "I4_1/amd", "property": "electric field gradients and quadrupole couplings", "method": {"name": "r²SCAN", "program": "dft", "known_error": "In our tests on 74 crystals, 83 quadrupole couplings of various elements lay typically 10% from the measured ones, and within 25% four times in five, though small ones can be far off."}, "notes": ["The gradients are for atoms at rest. Vzz is the tensor's principal value of largest size. A coupling is the size of eQVzz/h, for the isotope's tabulated quadrupole moment Q (Stone, IAEA, INDC(NDS)-0833, 2021). A site's number counts its element's sites in the structure's order."], "caution": "Some of these results are doubtful; see the notes after them.", "structure": {"origin_choice": 2, "cell": {"a": 10.204, "c": 6.521}, "sites": [["Zr", "4a", 0, 0.75, 0.125], ["Cu", "8d", 0, 0, 0.5], ["Zn", "4b", 0, 0.25, 0.375], ["Zn", "32i", 0.1205, 0.0478, 0.1771]], "relaxed_in": "r²SCAN", "starting_structure": "a calculated one from the Alexandria database"}, "values": {"sites": {"Zr": {"Vzz_1e21_V_per_m2": -1.19, "asymmetry": 0.0, "isotope": "91Zr", "quadrupole_coupling_size_MHz": 5.06, "highest_NQR_line_MHz": 1.52}, "Cu": {"Vzz_1e21_V_per_m2": 1.38, "asymmetry": 0.45, "Vzz_axis": "towards a neighbouring Zn", "isotope": "63Cu", "quadrupole_coupling_size_MHz": 7.35, "highest_NQR_line_MHz": 3.8}, "Zn1": {"Vzz_1e21_V_per_m2": -0.53, "asymmetry": 0.0, "isotope": "67Zn", "quadrupole_coupling_size_MHz": 1.58, "highest_NQR_line_MHz": 0.473}, "Zn2": {"Vzz_1e21_V_per_m2": -2.16, "asymmetry": 0.68, "isotope": "67Zn", "quadrupole_coupling_size_MHz": 6.37, "highest_NQR_line_MHz": 1.78}}}, "ground_state": {"method": "r²SCAN", "program": "dft", "energy_above_hull_meV_per_atom": 12, "magnetic_order": "none"}, "notes_on_the_results": {"notes": ["By Löwdin's projections, Cu's d orbitals hold 9.82 electrons, and dxy + dx²−y² − (dxz + dyz)/2 − dz² is −0.02, with z along the axis of Vzz. These counts move charge from anions to cations, so they compare only between sites with like neighbours, and to about 0.03 electron. A positive imbalance makes Vzz more positive, but uneven p orbitals, which aren't counted, often outweigh it.", "At Zr, Zn1 and Zn2, a coarser mesh of k-points may change the gradient by up to a quarter, or by 0.04 × 10²¹ V/m² where it is small."]}, "run_times": {"this_property": ["r²SCAN single point with electric field gradients, 2 runs (24 atoms): 26 s (256 k-points) and 50 s (640 k-points) on 16 vCPUs (Intel Xeon).", "r²SCAN single point (24 atoms, 256 k-points): 43 s on 16 vCPUs (Intel Xeon).", "Together these used 32 vCPU-minutes."]}}